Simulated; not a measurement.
{"formula": "Zr2MoIr", "space_group": "Fm-3m", "property": "relaxed structure and formation energy", "method": {"name": "r²SCAN", "program": "dft", "known_error": "On alloys and other crystals with few anions or none in our tests, it missed measured formation enthalpies by 0.05 eV per atom and volumes by 1.5% on average. Its competing phases and elements may have used any of our builds. Put on one zero, their energies agreed within 0.13 meV per atom in nine of ten, but about one magnetic run in fifty ended in another state."}, "notes": ["A learned potential took the relaxation's first steps, and DFT finished it. No distortion of lower symmetry was looked for, except any that an order of spins or orbitals brings, so the crystal may be unstable against one.", "The values with spin–orbit coupling rest on a further run, with no atom moved. All the others leave it out.", "The hull is built from a list of measured and predicted phases of these elements, in the same method. Most of those were relaxed by a learned potential and then loosely by DFT, which in a few left the potential's cell as it was.", "In our tests the cohesive energies of 22 transition metals missed by 0.4 eV per atom on average, and a compound carries its elements' errors in proportion.", "The states at the Fermi level are averaged over about 0.1 eV.", "The formation energy is relative to ω-Zr (lower in r²SCAN than its usual form), bcc Mo and fcc Ir.", "Our list of phases has no other structure of this formula, so none was compared."], "structure": {"cell": {"a": 6.591}, "sites": [["Zr", "8c", 0.25, 0.25, 0.25], ["Mo", "4a", 0, 0, 0], ["Ir", "4b", 0.5, 0.5, 0.5]], "relaxed_in": "r²SCAN", "before_relaxation": {"source": "a calculated one from the Alexandria database", "space_group": "Fm-3m", "cell": {"a": 6.621}, "sites": [["Zr", "8c", 0.25, 0.25, 0.25], ["Mo", "4a", 0, 0, 0], ["Ir", "4b", 0.5, 0.5, 0.5]]}}, "values": {"formation_energy_eV_per_atom": -0.551, "energy_above_hull_meV_per_atom": 32, "cohesive_energy_eV_per_atom": 6.58, "band_gap_eV": 0.0, "states_at_fermi_level_per_eV_per_atom": 0.84, "unenhanced_sommerfeld_coefficient_mJ_per_K2_per_mol_of_atoms": 1.99, "density_g_per_cm3": 10.92, "volume_Å3_per_atom": 17.9, "magnetic_order": "none", "formation_energy_with_spin_orbit_eV_per_atom": -0.553, "band_gap_with_spin_orbit_eV": 0.0, "states_at_fermi_level_with_spin_orbit_per_eV_per_atom": 0.81, "dimensions_of_bonding": 3, "is_polar": false, "nearest_neighbours_Å": {"Zr–Ir": 2.85, "Zr–Mo": 2.85}, "neighbours": {"Zr": "4 Mo at 2.85 Å, 4 Ir at 2.85 Å and 6 Zr at 3.30 Å", "Mo": "8 Zr at 2.85 Å and 6 Ir at 3.30 Å", "Ir": "8 Zr at 2.85 Å and 6 Mo at 3.30 Å"}, "lowest_mixture_of_other_formulas": [{"formula": "Zr5Ir3", "space_group": "P6_122", "share_of_atoms": 0.5, "formation_energy_eV_per_atom": -0.825, "structure_is_from": "the Materials Project"}, {"formula": "ZrMo2", "space_group": "Fd-3m", "share_of_atoms": 0.375, "formation_energy_eV_per_atom": -0.13, "structure_is_from": "the Materials Project"}, {"formula": "ZrIr", "space_group": "Cmcm", "share_of_atoms": 0.125, "formation_energy_eV_per_atom": -0.972, "structure_is_from": "the Materials Project"}], "energy_above_that_mixture_meV_per_atom": 32}, "notes_on_the_results": {"notes": ["The relaxed crystal is itself among the listed phases, one built by analogy with a form of Hf₂MoIr.", "No lower state came from starting with parallel or opposed spins."]}, "run_times": {"relaxation_and_ground_state": ["The learned potential PET-MAD, first guess at the structure, which DFT may not use (4 atoms): 13 s on 4 vCPUs (AMD EPYC).", "r²SCAN single point, 8 runs: from 5 s (4 atoms, 432 k-points, light settings) to 13 s (8 atoms, 256 k-points, spin-polarised, light settings) on 4 vCPUs (AMD EPYC), summing to 59 s.", "r²SCAN relaxation, 2 runs (4 atoms): 8 s (8×8×8 k-mesh, 5 steps) and 14 s (14×14×14 k-mesh, 4 steps) on 4 vCPUs (AMD EPYC).", "r²SCAN single point with band energies (4 atoms, 9×9×9 k-mesh, bands at 108 k-points): 7 s on 4 vCPUs (AMD EPYC).", "r²SCAN single point with density of states (4 atoms, 2,000 k-points): 7 s on 4 vCPUs (AMD EPYC).", "r²SCAN+SOC single point with density of states (4 atoms, 2,000 k-points): 8 s on 16 vCPUs (AMD EPYC).", "Together these used 9.3 vCPU-minutes."]}}